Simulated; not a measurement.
{"material": "amorphous Mg₀.₅Zr₀.₅O₀.₉₁N₀.₃₉ on GaN", "family": "amorphous insulators on GaN and silicon carbide", "design": {"channel": "GaN", "host": "Zr", "guest": "Mg", "share": 0.5, "nitrogen": 0.3}, "what": "one periodic stack of amorphous Mg₀.₅Zr₀.₅O₀.₉₁N₀.₃₉ and GaN(0001), with two interfaces", "formula": "Ga120Mg26Zr26H18N142O54", "method": "Quenched from the melt with the learned potential PET-MAD, and partly relaxed in r²SCAN with the channel's inner planes held. The barriers use this stack's line-up, HSE06 edges for the channel, and dielectric-dependent PBE0 edges for the vibrating glass. The channel is two mirrored halves, whose backs are capped with hydrogen and face each other across a gap.", "check_against_measurements": {"summary": "Barriers for holes were compared with 18 photoemission values from three groups, mostly of simple oxides on GaN. A change of insulator within one group's values was 0.63 eV off, against 1.03 eV for predicting no change, but among the metal oxides alone it was hardly better than predicting no change. Barriers for electrons failed the same check (1.6 eV off, no better than no change), and oxynitrides, the interface's own dipole and the other properties are unchecked.", "properties": {"barrier for holes": {"bar": "missed, with an error in a change of 0.63 eV, where 0.5 was allowed and predicting no change gives 1.03", "least_change_taken_as_resolved": "0.65 eV"}}, "failed": {"barrier for electrons": "an error in a change of 1.63 eV, against a bar of 0.50 and 1.60 for predicting no change"}}, "known_limit": "Against 12 measured cases on GaN and SiC, ten of this method's conduction edges were within about 0.8 eV, as often high as low. MgO's was about 3 eV too low, and that of an oxide of Al and Ti 1.5 eV too high. So a change in the barrier for electrons between insulators was no better than predicting none.", "caveats": ["By our own rule, a cell is partly crystallised if its cations' strongest Bragg peak is over half a perfect crystal's. Glassy ones have 0.15 to 0.4 of it, and some lie between.", "The hybrid's gaps of these glasses can miss those of real films by about 2 eV either way. Silica's is 9.9 eV against a measured 8.9 (Afanas'ev and Stesmans, 2000), and MgO's barriers on GaN are 2.3 eV for holes and 0.1 for electrons, against a measured 1.2 and 2.8 (Supardan and colleagues, 2019)."], "why_null": "On GaN, this method put the conduction edge about 3 eV too low for MgO, and 1.5 eV too high for an oxide of Al and Ti, so it gives no barrier for electrons for insulators like those.", "against_photoemission": "This very pair wasn't compared. In the check's MgO on GaN, the insulator's conduction edge over the channel's valence edge is 2.91 eV below one group's measured value, and the barrier for holes is 1.12 eV above one group's measured value. In the check's ZrO₂ on GaN, the insulator's conduction edge over the channel's valence edge is 0.32 eV below one group's measured value, and the barrier for holes is 0.75 eV above one group's measured value. Nitrogen moves the valence edge, and this design may miss by another amount.", "quench_ps": 13.8, "partly_crystallised": false, "strongest_bragg_peak_of_the_cations": 0.492, "barriers_ev": {"electrons": null, "holes": 0.497}, "r2scan_gap_at_one_k_point_ev": 2.075, "largest_force_left_ev_angstrom": 0.071, "structure_from_learned_potential": {"lattice_angstrom": [[9.567, 5.524, 0.0], [-9.567, 5.524, 0.0], [0.0, 0.0, 46.716]], "sites_fractional": [["Ga", 0.0002, 0.5034, 0.5997], ["Ga", 0.1667, 0.8371, 0.6013], ["Ga", 0.9973, 0.0007, 0.5995], ["Ga", 0.1642, 0.3352, 0.5993], ["Ga", 0.332, 0.6667, 0.5983], ["Ga", 0.3336, 0.1673, 0.5995], ["Ga", 0.5003, 0.5026, 0.5998], ["Ga", 0.664, 0.8349, 0.6], ["Ga", 0.4999, 0.0043, 0.602], ["Ga", 0.6697, 0.3374, 0.6005], ["Ga", 0.8344, 0.668, 0.5998], ["Ga", 0.8325, 0.1696, 0.6014], ["N", 0.1677, 0.6711, 0.5861], ["N", 0.3345, 0.0031, 0.5868], ["N", 0.1667, 0.1682, 0.5873], ["N", 0.3327, 0.4999, 0.5864], ["N", 0.4991, 0.8369, 0.587], ["N", 0.4996, 0.335, 0.5872], ["N", 0.6646, 0.6686, 0.5866], ["N", 0.8311, 0.002, 0.5871], ["N", 0.6665, 0.1681, 0.5872], ["N", 0.8325, 0.5016, 0.5856], ["N", 0.0012, 0.8369, 0.5862], ["N", 0.9983, 0.3328, 0.5864], ["Ga", 0.1663, 0.6674, 0.5447], ["Ga", 0.3336, 0.9998, 0.545], ["Ga", 0.1667, 0.1666, 0.5449], ["Ga", 0.3334, 0.4999, 0.5445], ["Ga", 0.5002, 0.8344, 0.545], ["Ga", 0.5004, 0.3335, 0.545], ["Ga", 0.6667, 0.6671, 0.5448], ["Ga", 0.833, 0.0006, 0.5451], ["Ga", 0.6667, 0.1667, 0.5453], ["Ga", 0.8332, 0.5001, 0.5446], ["Ga", 0.0005, 0.8336, 0.5448], ["Ga", 0.9992, 0.333, 0.5448], ["N", 0.0, 0.5, 0.5313], ["N", 0.1667, 0.8333, 0.5313], ["N", 0.0, 0.0, 0.5313], ["N", 0.1667, 0.3333, 0.5313], ["N", 0.3333, 0.6667, 0.5313], ["N", 0.3333, 0.1667, 0.5313], ["N", 0.5, 0.5, 0.5313], ["N", 0.6667, 0.8333, 0.5313], ["N", 0.5, 0.0, 0.5313], ["N", 0.6667, 0.3333, 0.5313], ["N", 0.8333, 0.6667, 0.5313], ["N", 0.8333, 0.1667, 0.5313], ["Ga", 0.0, 0.5, 0.4894], ["Ga", 0.1667, 0.8333, 0.4894], ["Ga", 0.0, 0.0, 0.4894], ["Ga", 0.1667, 0.3333, 0.4894], ["Ga", 0.3333, 0.6667, 0.4894], ["Ga", 0.3333, 0.1667, 0.4894], ["Ga", 0.5, 0.5, 0.4894], ["Ga", 0.6667, 0.8333, 0.4894], ["Ga", 0.5, 0.0, 0.4894], ["Ga", 0.6667, 0.3333, 0.4894], ["Ga", 0.8333, 0.6667, 0.4894], ["Ga", 0.8333, 0.1667, 0.4894], ["N", 0.1667, 0.6667, 0.4757], ["N", 0.3333, 1.0, 0.4757], ["N", 0.1667, 0.1667, 0.4757], ["N", 0.3333, 0.5, 0.4757], ["N", 0.5, 0.8333, 0.4757], ["N", 0.5, 0.3333, 0.4757], ["N", 0.6667, 0.6667, 0.4757], ["N", 0.8333, 1.0, 0.4757], ["N", 0.6667, 0.1667, 0.4757], ["N", 0.8333, 0.5, 0.4757], ["N", 0.0, 0.8333, 0.4757], ["N", 1.0, 0.3333, 0.4757], ["Ga", 0.1667, 0.6667, 0.4338], ["Ga", 0.3333, 1.0, 0.4338], ["Ga", 0.1667, 0.1667, 0.4338], ["Ga", 0.3333, 0.5, 0.4338], ["Ga", 0.5, 0.8333, 0.4338], ["Ga", 0.5, 0.3333, 0.4338], ["Ga", 0.6667, 0.6667, 0.4338], ["Ga", 0.8333, 1.0, 0.4338], ["Ga", 0.6667, 0.1667, 0.4338], ["Ga", 0.8333, 0.5, 0.4338], ["Ga", 0.0, 0.8333, 0.4338], ["Ga", 1.0, 0.3333, 0.4338], ["N", 0.0, 0.5, 0.4201], ["N", 0.1667, 0.8333, 0.4201], ["N", 0.0, 0.0, 0.4201], ["N", 0.1667, 0.3333, 0.4201], ["N", 0.3333, 0.6667, 0.4201], ["N", 0.3333, 0.1667, 0.4201], ["N", 0.5, 0.5, 0.4201], ["N", 0.6667, 0.8333, 0.4201], ["N", 0.5, 0.0, 0.4201], ["N", 0.6667, 0.3333, 0.4201], ["N", 0.8333, 0.6667, 0.4201], ["N", 0.8333, 0.1667, 0.4201], ["Ga", 0.0, 0.5, 0.3782], ["Ga", 0.1667, 0.8333, 0.3782], ["Ga", 0.0, 0.0, 0.3782], ["Ga", 0.1667, 0.3333, 0.3782], ["Ga", 0.3333, 0.6667, 0.3782], ["Ga", 0.3333, 0.1667, 0.3782], ["Ga", 0.5, 0.5, 0.3782], ["Ga", 0.6667, 0.8333, 0.3782], ["Ga", 0.5, 0.0, 0.3782], ["Ga", 0.6667, 0.3333, 0.3782], ["Ga", 0.8333, 0.6667, 0.3782], ["Ga", 0.8333, 0.1667, 0.3782], ["N", 0.1667, 0.6667, 0.3645], ["N", 0.3333, 1.0, 0.3645], ["N", 0.1667, 0.1667, 0.3645], ["N", 0.3333, 0.5, 0.3645], ["N", 0.5, 0.8333, 0.3645], ["N", 0.5, 0.3333, 0.3645], ["N", 0.6667, 0.6667, 0.3645], ["N", 0.8333, 1.0, 0.3645], ["N", 0.6667, 0.1667, 0.3645], ["N", 0.8333, 0.5, 0.3645], ["N", 0.0, 0.8333, 0.3645], ["N", 1.0, 0.3333, 0.3645], ["H", 0.3333, 1.0, 0.3427], ["H", 0.1667, 0.1667, 0.3427], ["H", 0.3333, 0.5, 0.3427], ["H", 0.5, 0.8333, 0.3427], ["H", 0.6667, 0.6667, 0.3427], ["H", 0.6667, 0.1667, 0.3427], ["H", 0.8333, 0.5, 0.3427], ["H", 0.0, 0.8333, 0.3427], ["H", 1.0, 0.3333, 0.3427], ["Ga", 0.0001, 0.4958, 0.9995], ["Ga", 0.1719, 0.8357, 0.9997], ["Ga", 0.0006, 0.9996, 0.0017], ["Ga", 0.1653, 0.3296, 0.9982], ["Ga", 0.3327, 0.664, 0.9969], ["Ga", 0.3354, 0.17, 0.0002], ["Ga", 0.4986, 0.4979, 0.001], ["Ga", 0.668, 0.8373, 0.0012], ["Ga", 0.5001, 0.9989, 0.9987], ["Ga", 0.6678, 0.3325, 0.0001], ["Ga", 0.8386, 0.6668, 0.0003], ["Ga", 0.8329, 0.1635, 0.9999], ["N", 0.1661, 0.6653, 0.0126], ["N", 0.3355, 0.0008, 0.0136], ["N", 0.1676, 0.1673, 0.0144], ["N", 0.3315, 0.4987, 0.013], ["N", 0.4972, 0.8312, 0.0129], ["N", 0.5037, 0.3352, 0.0144], ["N", 0.6699, 0.667, 0.013], ["N", 0.8345, 0.0003, 0.0147], ["N", 0.6662, 0.1638, 0.0133], ["N", 0.8352, 0.4993, 0.0133], ["N", 0.0035, 0.8327, 0.0136], ["N", 0.9998, 0.3314, 0.0134], ["Ga", 0.1669, 0.6664, 0.0548], ["Ga", 0.3339, 0.0002, 0.0553], ["Ga", 0.1672, 0.1676, 0.0556], ["Ga", 0.3324, 0.4999, 0.0549], ["Ga", 0.4988, 0.8329, 0.055], ["Ga", 0.5006, 0.3334, 0.0558], ["Ga", 0.6672, 0.6666, 0.0554], ["Ga", 0.8336, 0.0005, 0.0561], ["Ga", 0.6664, 0.1658, 0.0553], ["Ga", 0.8338, 0.4997, 0.0554], ["Ga", 0.0008, 0.8332, 0.0556], ["Ga", 0.0005, 0.3331, 0.0552], ["N", 0.0, 0.5, 0.0693], ["N", 0.1667, 0.8333, 0.0693], ["N", 0.0, 0.0, 0.0693], ["N", 0.1667, 0.3333, 0.0693], ["N", 0.3333, 0.6667, 0.0693], ["N", 0.3333, 0.1667, 0.0693], ["N", 0.5, 0.5, 0.0693], ["N", 0.6667, 0.8333, 0.0693], ["N", 0.5, 0.0, 0.0693], ["N", 0.6667, 0.3333, 0.0693], ["N", 0.8333, 0.6667, 0.0693], ["N", 0.8333, 0.1667, 0.0693], ["Ga", 0.0, 0.5, 0.1112], ["Ga", 0.1667, 0.8333, 0.1112], ["Ga", 0.0, 0.0, 0.1112], ["Ga", 0.1667, 0.3333, 0.1112], ["Ga", 0.3333, 0.6667, 0.1112], ["Ga", 0.3333, 0.1667, 0.1112], ["Ga", 0.5, 0.5, 0.1112], ["Ga", 0.6667, 0.8333, 0.1112], ["Ga", 0.5, 0.0, 0.1112], ["Ga", 0.6667, 0.3333, 0.1112], ["Ga", 0.8333, 0.6667, 0.1112], ["Ga", 0.8333, 0.1667, 0.1112], ["N", 0.1667, 0.6667, 0.1249], ["N", 0.3333, 1.0, 0.1249], ["N", 0.1667, 0.1667, 0.1249], ["N", 0.3333, 0.5, 0.1249], ["N", 0.5, 0.8333, 0.1249], ["N", 0.5, 0.3333, 0.1249], ["N", 0.6667, 0.6667, 0.1249], ["N", 0.8333, 1.0, 0.1249], ["N", 0.6667, 0.1667, 0.1249], ["N", 0.8333, 0.5, 0.1249], ["N", 0.0, 0.8333, 0.1249], ["N", 1.0, 0.3333, 0.1249], ["Ga", 0.1667, 0.6667, 0.1668], ["Ga", 0.3333, 1.0, 0.1668], ["Ga", 0.1667, 0.1667, 0.1668], ["Ga", 0.3333, 0.5, 0.1668], ["Ga", 0.5, 0.8333, 0.1668], ["Ga", 0.5, 0.3333, 0.1668], ["Ga", 0.6667, 0.6667, 0.1668], ["Ga", 0.8333, 1.0, 0.1668], ["Ga", 0.6667, 0.1667, 0.1668], ["Ga", 0.8333, 0.5, 0.1668], ["Ga", 0.0, 0.8333, 0.1668], ["Ga", 1.0, 0.3333, 0.1668], ["N", 0.0, 0.5, 0.1805], ["N", 0.1667, 0.8333, 0.1805], ["N", 0.0, 0.0, 0.1805], ["N", 0.1667, 0.3333, 0.1805], ["N", 0.3333, 0.6667, 0.1805], ["N", 0.3333, 0.1667, 0.1805], ["N", 0.5, 0.5, 0.1805], ["N", 0.6667, 0.8333, 0.1805], ["N", 0.5, 0.0, 0.1805], ["N", 0.6667, 0.3333, 0.1805], ["N", 0.8333, 0.6667, 0.1805], ["N", 0.8333, 0.1667, 0.1805], ["Ga", 0.0, 0.5, 0.2224], ["Ga", 0.1667, 0.8333, 0.2224], ["Ga", 0.0, 0.0, 0.2224], ["Ga", 0.1667, 0.3333, 0.2224], ["Ga", 0.3333, 0.6667, 0.2224], ["Ga", 0.3333, 0.1667, 0.2224], ["Ga", 0.5, 0.5, 0.2224], ["Ga", 0.6667, 0.8333, 0.2224], ["Ga", 0.5, 0.0, 0.2224], ["Ga", 0.6667, 0.3333, 0.2224], ["Ga", 0.8333, 0.6667, 0.2224], ["Ga", 0.8333, 0.1667, 0.2224], ["N", 0.1667, 0.6667, 0.2361], ["N", 0.3333, 1.0, 0.2361], ["N", 0.1667, 0.1667, 0.2361], ["N", 0.3333, 0.5, 0.2361], ["N", 0.5, 0.8333, 0.2361], ["N", 0.5, 0.3333, 0.2361], ["N", 0.6667, 0.6667, 0.2361], ["N", 0.8333, 1.0, 0.2361], ["N", 0.6667, 0.1667, 0.2361], ["N", 0.8333, 0.5, 0.2361], ["N", 0.0, 0.8333, 0.2361], ["N", 1.0, 0.3333, 0.2361], ["H", 0.3333, 1.0, 0.2579], ["H", 0.1667, 0.1667, 0.2579], ["H", 0.3333, 0.5, 0.2579], ["H", 0.5, 0.8333, 0.2579], ["H", 0.6667, 0.6667, 0.2579], ["H", 0.6667, 0.1667, 0.2579], ["H", 0.8333, 0.5, 0.2579], ["H", 0.0, 0.8333, 0.2579], ["H", 1.0, 0.3333, 0.2579], ["O", 0.2926, 0.8914, 0.8541], ["O", 0.8463, 0.3411, 0.7438], ["O", 0.6622, 0.1697, 0.6899], ["O", 0.3377, 0.6585, 0.6391], ["Mg", 0.0059, 0.6706, 0.6596], ["O", 0.6349, 0.02, 0.8659], ["N", 0.1594, 0.5054, 0.7464], ["O", 0.0446, 0.1918, 0.7437], ["Mg", 0.8438, 0.636, 0.8442], ["O", 0.3299, 0.1688, 0.6424], ["N", 0.4244, 0.4035, 0.8026], ["O", 0.6426, 0.5031, 0.8523], ["O", 0.6767, 0.8371, 0.9619], ["Zr", 0.6734, 0.6774, 0.9455], ["Mg", 0.0577, 0.1846, 0.8297], ["Zr", 0.0, 0.3395, 0.7684], ["Zr", 0.9459, 0.8277, 0.782], ["Mg", 0.5035, 0.668, 0.6629], ["Mg", 0.0002, 0.5041, 0.7169], ["Mg", 0.0134, 0.6661, 0.9454], ["Zr", 0.684, 0.8523, 0.7217], ["N", 0.3229, 0.8118, 0.7527], ["Mg", 0.6669, 0.0078, 0.6639], ["Zr", 0.8256, 0.8284, 0.661], ["Zr", 0.5015, 0.8515, 0.7751], ["O", 0.3362, 0.4937, 0.691], ["O", 0.8319, 0.1688, 0.642], ["N", 0.2142, 0.6202, 0.8436], ["Zr", 0.7847, 0.4737, 0.7774], ["N", 0.1251, 0.8263, 0.7979], ["Zr", 0.3214, 0.6825, 0.7204], ["Zr", 0.0248, 0.0207, 0.7215], ["N", 0.0487, 0.0314, 0.8011], ["Mg", 0.1619, 0.5007, 0.6609], ["O", 0.4539, 0.6792, 0.8001], ["Zr", 0.818, 0.1847, 0.8802], ["O", 0.0049, 0.0018, 0.9622], ["O", 0.2982, 0.461, 0.9084], ["O", 0.4456, 0.1872, 0.856], ["Mg", 0.8285, 0.3156, 0.9406], ["O", 0.8462, 0.669, 0.9588], ["O", 0.9908, 0.0096, 0.64], ["Mg", 0.5998, 0.3513, 0.879], ["O", 0.3305, 0.3674, 0.7443], ["O", 0.5059, 0.5086, 0.9608], ["Mg", 0.3012, 0.1727, 0.8864], ["O", 0.6435, 0.7053, 0.9056], ["N", 0.7802, 0.6504, 0.8016], ["N", 0.9706, 0.4736, 0.7939], ["O", 0.4911, 0.4976, 0.6407], ["O", 0.1369, 0.6714, 0.9122], ["O", 0.1528, 0.1743, 0.6875], ["O", 0.6481, 0.3053, 0.7938], ["Zr", 0.1216, 0.6643, 0.7762], ["Zr", 0.5705, 0.5782, 0.8209], ["N", 0.8334, 0.6807, 0.6394], ["Mg", 0.3494, 0.3546, 0.9387], ["O", 0.4337, 0.7965, 0.8952], ["O", 0.6752, 0.5069, 0.7412], ["O", 0.6957, 0.2574, 0.9003], ["Mg", 0.0034, 0.9804, 0.8815], ["Mg", 0.0192, 0.4514, 0.835], ["O", 0.9688, 0.3055, 0.9123], ["N", 0.8604, 0.5269, 0.6899], ["N", 0.9712, 0.6607, 0.7508], ["O", 0.6605, 0.8379, 0.6409], ["Mg", 0.1683, 0.3481, 0.7171], ["Zr", 0.4085, 0.7778, 0.8406], ["O", 0.8545, 0.0251, 0.8949], ["Zr", 0.3255, 0.815, 0.6594], ["Mg", 0.4495, 0.6141, 0.8906], ["O", 0.4633, 0.3148, 0.9093], ["Mg", 0.2848, 0.9634, 0.7689], ["N", 0.1879, 0.6719, 0.69], ["Mg", 0.4677, 0.037, 0.8742], ["Mg", 0.1762, 0.013, 0.9448], ["O", 0.6737, 0.3176, 0.9606], ["Mg", 0.6769, 0.5125, 0.6621], ["Zr", 0.4979, 0.1854, 0.9378], ["O", 0.5005, 0.6715, 0.7406], ["O", 0.4881, 0.3464, 0.6893], ["Zr", 0.3265, 0.3348, 0.6634], ["N", 0.658, 0.9827, 0.748], ["O", 0.0161, 0.3497, 0.6889], ["O", 0.3287, 0.1118, 0.7969], ["O", 0.5391, 0.7036, 0.8532], ["N", 0.1536, 0.3208, 0.9572], ["N", 0.9989, 0.4971, 0.639], ["N", 0.4961, 0.0086, 0.6433], ["Mg", 0.4904, 0.2673, 0.8172], ["O", 0.9893, 0.4879, 0.9586], ["O", 0.1689, 0.3365, 0.64], ["Zr", 0.2172, 0.1975, 0.7779], ["O", 0.1526, 0.1153, 0.8551], ["Zr", 0.1657, 0.486, 0.9334], ["O", 0.1285, 0.0938, 0.9121], ["O", 0.4633, 0.927, 0.8089], ["O", 0.4863, 0.9975, 0.958], ["O", 0.84, 0.1596, 0.9601], ["Zr", 0.8524, 0.3585, 0.6644], ["Zr", 0.5088, 0.4945, 0.722], ["N", 0.3471, 0.1825, 0.9606], ["N", 0.1759, 0.846, 0.6418], ["Zr", 0.5208, 0.1841, 0.6644], ["O", 0.0131, 0.8224, 0.86], ["O", 0.9418, 0.2554, 0.846], ["N", 0.6657, 0.3348, 0.6415], ["O", 0.1404, 0.3227, 0.7963], ["O", 0.3594, 0.0192, 0.9099], ["O", 0.4956, 0.8154, 0.6905], ["Zr", 0.1936, 0.9841, 0.8299], ["Mg", 0.1456, 0.9983, 0.6588], ["Zr", 0.8478, 0.666, 0.7176], ["Zr", 0.9906, 0.1446, 0.9373], ["Mg", 0.9924, 0.1744, 0.6632], ["Mg", 0.65, 0.8712, 0.8871], ["O", 0.1733, 0.8415, 0.9585], ["O", 0.9956, 0.8625, 0.6899], ["Zr", 0.1215, 0.7031, 0.8699], ["Zr", 0.3474, 0.8309, 0.9328], ["Mg", 0.7054, 0.1628, 0.7299], ["N", 0.858, 0.8534, 0.7415], ["Mg", 0.3313, 0.4959, 0.7799], ["N", 0.3109, 0.6624, 0.9564], ["N", 0.6695, 0.6691, 0.6927], ["O", 0.9373, 0.5406, 0.8585], ["O", 0.181, 0.0365, 0.746], ["O", 0.828, 0.9972, 0.6914]]}, "structure_after_r2scan": {"lattice_angstrom": [[9.567, 5.524, 0.0], [-9.567, 5.524, 0.0], [0.0, 0.0, 46.716]], "sites_fractional": [["Ga", 0.0007, 0.5028, 0.6004], ["Ga", 0.1677, 0.8371, 0.6018], ["Ga", 0.9981, 0.0008, 0.5997], ["Ga", 0.1649, 0.3351, 0.5998], ["Ga", 0.3325, 0.6665, 0.5986], ["Ga", 0.3345, 0.1673, 0.6], ["Ga", 0.5011, 0.5026, 0.6002], ["Ga", 0.6646, 0.8348, 0.6002], ["Ga", 0.5003, 0.0045, 0.6026], ["Ga", 0.6707, 0.3373, 0.6011], ["Ga", 0.8348, 0.6683, 0.6006], ["Ga", 0.8334, 0.1694, 0.6018], ["N", 0.1683, 0.6707, 0.5864], ["N", 0.3352, 0.0035, 0.5869], ["N", 0.1677, 0.1683, 0.5875], ["N", 0.3333, 0.4998, 0.5866], ["N", 0.4995, 0.8368, 0.5873], ["N", 0.5005, 0.3351, 0.5875], ["N", 0.6653, 0.6687, 0.5868], ["N", 0.8318, 0.002, 0.5872], ["N", 0.6674, 0.1682, 0.5874], ["N", 0.8335, 0.5019, 0.586], ["N", 0.0018, 0.8368, 0.5865], ["N", 0.9992, 0.3327, 0.5866], ["Ga", 0.1664, 0.6674, 0.545], ["Ga", 0.3337, 0.9999, 0.5453], ["Ga", 0.1669, 0.1668, 0.5451], ["Ga", 0.3334, 0.4999, 0.5447], ["Ga", 0.5003, 0.8347, 0.5452], ["Ga", 0.5005, 0.3335, 0.5452], ["Ga", 0.6669, 0.6671, 0.5451], ["Ga", 0.833, 0.0007, 0.5452], ["Ga", 0.6667, 0.1667, 0.5456], ["Ga", 0.8333, 0.5002, 0.5449], ["Ga", 0.0005, 0.8335, 0.5451], ["Ga", 0.9993, 0.3331, 0.5451], ["N", 0.0, 0.5, 0.5313], ["N", 0.1667, 0.8333, 0.5313], ["N", 0.0, 0.0, 0.5313], ["N", 0.1667, 0.3333, 0.5313], ["N", 0.3333, 0.6667, 0.5313], ["N", 0.3333, 0.1667, 0.5313], ["N", 0.5, 0.5, 0.5313], ["N", 0.6667, 0.8333, 0.5313], ["N", 0.5, 0.0, 0.5313], ["N", 0.6667, 0.3333, 0.5313], ["N", 0.8333, 0.6667, 0.5313], ["N", 0.8333, 0.1667, 0.5313], ["Ga", 0.0, 0.5, 0.4894], ["Ga", 0.1667, 0.8333, 0.4894], ["Ga", 0.0, 0.0, 0.4894], ["Ga", 0.1667, 0.3333, 0.4894], ["Ga", 0.3333, 0.6667, 0.4894], ["Ga", 0.3333, 0.1667, 0.4894], ["Ga", 0.5, 0.5, 0.4894], ["Ga", 0.6667, 0.8333, 0.4894], ["Ga", 0.5, 0.0, 0.4894], ["Ga", 0.6667, 0.3333, 0.4894], ["Ga", 0.8333, 0.6667, 0.4894], ["Ga", 0.8333, 0.1667, 0.4894], ["N", 0.1667, 0.6667, 0.4757], ["N", 0.3333, 1.0, 0.4757], ["N", 0.1667, 0.1667, 0.4757], ["N", 0.3333, 0.5, 0.4757], ["N", 0.5, 0.8333, 0.4757], ["N", 0.5, 0.3333, 0.4757], ["N", 0.6667, 0.6667, 0.4757], ["N", 0.8333, 1.0, 0.4757], ["N", 0.6667, 0.1667, 0.4757], ["N", 0.8333, 0.5, 0.4757], ["N", 0.0, 0.8333, 0.4757], ["N", 1.0, 0.3333, 0.4757], ["Ga", 0.1667, 0.6667, 0.4338], ["Ga", 0.3333, 1.0, 0.4338], ["Ga", 0.1667, 0.1667, 0.4338], ["Ga", 0.3333, 0.5, 0.4338], ["Ga", 0.5, 0.8333, 0.4338], ["Ga", 0.5, 0.3333, 0.4338], ["Ga", 0.6667, 0.6667, 0.4338], ["Ga", 0.8333, 1.0, 0.4338], ["Ga", 0.6667, 0.1667, 0.4338], ["Ga", 0.8333, 0.5, 0.4338], ["Ga", 0.0, 0.8333, 0.4338], ["Ga", 1.0, 0.3333, 0.4338], ["N", 0.0, 0.5, 0.4201], ["N", 0.1667, 0.8333, 0.4201], ["N", 0.0, 0.0, 0.4201], ["N", 0.1667, 0.3333, 0.4201], ["N", 0.3333, 0.6667, 0.4201], ["N", 0.3333, 0.1667, 0.4201], ["N", 0.5, 0.5, 0.4201], ["N", 0.6667, 0.8333, 0.4201], ["N", 0.5, 0.0, 0.4201], ["N", 0.6667, 0.3333, 0.4201], ["N", 0.8333, 0.6667, 0.4201], ["N", 0.8333, 0.1667, 0.4201], ["Ga", 0.0, 0.5, 0.3782], ["Ga", 0.1667, 0.8333, 0.3782], ["Ga", 0.0, 0.0, 0.3782], ["Ga", 0.1667, 0.3333, 0.3782], ["Ga", 0.3333, 0.6667, 0.3782], ["Ga", 0.3333, 0.1667, 0.3782], ["Ga", 0.5, 0.5, 0.3782], ["Ga", 0.6667, 0.8333, 0.3782], ["Ga", 0.5, 0.0, 0.3782], ["Ga", 0.6667, 0.3333, 0.3782], ["Ga", 0.8333, 0.6667, 0.3782], ["Ga", 0.8333, 0.1667, 0.3782], ["N", 0.1667, 0.6667, 0.3645], ["N", 0.3333, 1.0, 0.3645], ["N", 0.1667, 0.1667, 0.3645], ["N", 0.3333, 0.5, 0.3645], ["N", 0.5, 0.8333, 0.3645], ["N", 0.5, 0.3333, 0.3645], ["N", 0.6667, 0.6667, 0.3645], ["N", 0.8333, 1.0, 0.3645], ["N", 0.6667, 0.1667, 0.3645], ["N", 0.8333, 0.5, 0.3645], ["N", 0.0, 0.8333, 0.3645], ["N", 1.0, 0.3333, 0.3645], ["H", 0.3333, 1.0, 0.3427], ["H", 0.1667, 0.1667, 0.3427], ["H", 0.3333, 0.5, 0.3427], ["H", 0.5, 0.8333, 0.3427], ["H", 0.6667, 0.6667, 0.3427], ["H", 0.6667, 0.1667, 0.3427], ["H", 0.8333, 0.5, 0.3427], ["H", 0.0, 0.8333, 0.3427], ["H", 1.0, 0.3333, 0.3427], ["Ga", 0.9995, 0.4948, 0.9996], ["Ga", 0.1709, 0.8351, 0.0], ["Ga", 0.9995, 0.9985, 0.0013], ["Ga", 0.1637, 0.3285, 0.9983], ["Ga", 0.3308, 0.6622, 0.9972], ["Ga", 0.3345, 0.1681, 0.0004], ["Ga", 0.4979, 0.4969, 0.0014], ["Ga", 0.6666, 0.8358, 0.0012], ["Ga", 0.4994, 0.9979, 0.9995], ["Ga", 0.6665, 0.3309, 0.0002], ["Ga", 0.8375, 0.6657, 0.0004], ["Ga", 0.8319, 0.1623, 0.0002], ["N", 0.1649, 0.6646, 0.0129], ["N", 0.3348, 0.9997, 0.014], ["N", 0.1663, 0.1659, 0.0144], ["N", 0.3305, 0.4972, 0.0132], ["N", 0.4963, 0.8299, 0.0131], ["N", 0.5032, 0.334, 0.0145], ["N", 0.6692, 0.6661, 0.0133], ["N", 0.8335, 0.9988, 0.0147], ["N", 0.6658, 0.1632, 0.0136], ["N", 0.8341, 0.4979, 0.0133], ["N", 0.0021, 0.832, 0.0137], ["N", 0.9988, 0.3304, 0.0136], ["Ga", 0.1667, 0.6664, 0.0549], ["Ga", 0.3337, 0.0001, 0.0555], ["Ga", 0.167, 0.1675, 0.0555], ["Ga", 0.3321, 0.4997, 0.055], ["Ga", 0.4986, 0.8326, 0.0551], ["Ga", 0.5005, 0.3333, 0.0558], ["Ga", 0.6672, 0.6666, 0.0554], ["Ga", 0.8336, 0.0003, 0.056], ["Ga", 0.6664, 0.1658, 0.0554], ["Ga", 0.8336, 0.4996, 0.0553], ["Ga", 0.0007, 0.8333, 0.0556], ["Ga", 0.0003, 0.3331, 0.0553], ["N", 0.0, 0.5, 0.0693], ["N", 0.1667, 0.8333, 0.0693], ["N", 0.0, 0.0, 0.0693], ["N", 0.1667, 0.3333, 0.0693], ["N", 0.3333, 0.6667, 0.0693], ["N", 0.3333, 0.1667, 0.0693], ["N", 0.5, 0.5, 0.0693], ["N", 0.6667, 0.8333, 0.0693], ["N", 0.5, 0.0, 0.0693], ["N", 0.6667, 0.3333, 0.0693], ["N", 0.8333, 0.6667, 0.0693], ["N", 0.8333, 0.1667, 0.0693], ["Ga", 0.0, 0.5, 0.1112], ["Ga", 0.1667, 0.8333, 0.1112], ["Ga", 0.0, 0.0, 0.1112], ["Ga", 0.1667, 0.3333, 0.1112], ["Ga", 0.3333, 0.6667, 0.1112], ["Ga", 0.3333, 0.1667, 0.1112], ["Ga", 0.5, 0.5, 0.1112], ["Ga", 0.6667, 0.8333, 0.1112], ["Ga", 0.5, 0.0, 0.1112], ["Ga", 0.6667, 0.3333, 0.1112], ["Ga", 0.8333, 0.6667, 0.1112], ["Ga", 0.8333, 0.1667, 0.1112], ["N", 0.1667, 0.6667, 0.1249], ["N", 0.3333, 1.0, 0.1249], ["N", 0.1667, 0.1667, 0.1249], ["N", 0.3333, 0.5, 0.1249], ["N", 0.5, 0.8333, 0.1249], ["N", 0.5, 0.3333, 0.1249], ["N", 0.6667, 0.6667, 0.1249], ["N", 0.8333, 1.0, 0.1249], ["N", 0.6667, 0.1667, 0.1249], ["N", 0.8333, 0.5, 0.1249], ["N", 0.0, 0.8333, 0.1249], ["N", 1.0, 0.3333, 0.1249], ["Ga", 0.1667, 0.6667, 0.1668], ["Ga", 0.3333, 1.0, 0.1668], ["Ga", 0.1667, 0.1667, 0.1668], ["Ga", 0.3333, 0.5, 0.1668], ["Ga", 0.5, 0.8333, 0.1668], ["Ga", 0.5, 0.3333, 0.1668], ["Ga", 0.6667, 0.6667, 0.1668], ["Ga", 0.8333, 1.0, 0.1668], ["Ga", 0.6667, 0.1667, 0.1668], ["Ga", 0.8333, 0.5, 0.1668], ["Ga", 0.0, 0.8333, 0.1668], ["Ga", 1.0, 0.3333, 0.1668], ["N", 0.0, 0.5, 0.1805], ["N", 0.1667, 0.8333, 0.1805], ["N", 0.0, 0.0, 0.1805], ["N", 0.1667, 0.3333, 0.1805], ["N", 0.3333, 0.6667, 0.1805], ["N", 0.3333, 0.1667, 0.1805], ["N", 0.5, 0.5, 0.1805], ["N", 0.6667, 0.8333, 0.1805], ["N", 0.5, 0.0, 0.1805], ["N", 0.6667, 0.3333, 0.1805], ["N", 0.8333, 0.6667, 0.1805], ["N", 0.8333, 0.1667, 0.1805], ["Ga", 0.0, 0.5, 0.2224], ["Ga", 0.1667, 0.8333, 0.2224], ["Ga", 0.0, 0.0, 0.2224], ["Ga", 0.1667, 0.3333, 0.2224], ["Ga", 0.3333, 0.6667, 0.2224], ["Ga", 0.3333, 0.1667, 0.2224], ["Ga", 0.5, 0.5, 0.2224], ["Ga", 0.6667, 0.8333, 0.2224], ["Ga", 0.5, 0.0, 0.2224], ["Ga", 0.6667, 0.3333, 0.2224], ["Ga", 0.8333, 0.6667, 0.2224], ["Ga", 0.8333, 0.1667, 0.2224], ["N", 0.1667, 0.6667, 0.2361], ["N", 0.3333, 1.0, 0.2361], ["N", 0.1667, 0.1667, 0.2361], ["N", 0.3333, 0.5, 0.2361], ["N", 0.5, 0.8333, 0.2361], ["N", 0.5, 0.3333, 0.2361], ["N", 0.6667, 0.6667, 0.2361], ["N", 0.8333, 1.0, 0.2361], ["N", 0.6667, 0.1667, 0.2361], ["N", 0.8333, 0.5, 0.2361], ["N", 0.0, 0.8333, 0.2361], ["N", 1.0, 0.3333, 0.2361], ["H", 0.3333, 1.0, 0.2579], ["H", 0.1667, 0.1667, 0.2579], ["H", 0.3333, 0.5, 0.2579], ["H", 0.5, 0.8333, 0.2579], ["H", 0.6667, 0.6667, 0.2579], ["H", 0.6667, 0.1667, 0.2579], ["H", 0.8333, 0.5, 0.2579], ["H", 0.0, 0.8333, 0.2579], ["H", 1.0, 0.3333, 0.2579], ["O", 0.2996, 0.8999, 0.8545], ["O", 0.8496, 0.3467, 0.7451], ["O", 0.6667, 0.1734, 0.6903], ["O", 0.3388, 0.6598, 0.6393], ["Mg", 0.0069, 0.6713, 0.6601], ["O", 0.626, 0.0147, 0.8663], ["N", 0.1648, 0.511, 0.747], ["O", 0.0469, 0.1944, 0.7441], ["Mg", 0.8487, 0.6418, 0.845], ["O", 0.3325, 0.1701, 0.6428], ["N", 0.4306, 0.4133, 0.8032], ["O", 0.6455, 0.5099, 0.8531], ["O", 0.6732, 0.8325, 0.9621], ["Zr", 0.6715, 0.6739, 0.9455], ["Mg", 0.0518, 0.1857, 0.8287], ["Zr", 0.0063, 0.3471, 0.7692], ["Zr", 0.9511, 0.8324, 0.7826], ["Mg", 0.5053, 0.6692, 0.6636], ["Mg", 0.0061, 0.5101, 0.7176], ["Mg", 0.0138, 0.6651, 0.9456], ["Zr", 0.6887, 0.856, 0.7222], ["N", 0.3265, 0.8168, 0.7533], ["Mg", 0.6684, 0.0083, 0.6643], ["Zr", 0.8275, 0.8292, 0.6613], ["Zr", 0.507, 0.8586, 0.7753], ["O", 0.3376, 0.4942, 0.6913], ["O", 0.834, 0.1702, 0.6423], ["N", 0.2218, 0.628, 0.8454], ["Zr", 0.7885, 0.4759, 0.7781], ["N", 0.131, 0.8319, 0.7995], ["Zr", 0.3262, 0.688, 0.7213], ["Zr", 0.0312, 0.0251, 0.7223], ["N", 0.0512, 0.0354, 0.8012], ["Mg", 0.1653, 0.5011, 0.6617], ["O", 0.4582, 0.6885, 0.801], ["Zr", 0.8127, 0.182, 0.8799], ["O", 0.0043, 0.0023, 0.9619], ["O", 0.294, 0.4505, 0.9074], ["O", 0.4381, 0.1961, 0.8569], ["Mg", 0.828, 0.3139, 0.9411], ["O", 0.845, 0.6669, 0.9591], ["O", 0.992, 0.0097, 0.6402], ["Mg", 0.5985, 0.3561, 0.8794], ["O", 0.3336, 0.372, 0.745], ["O", 0.5055, 0.5065, 0.9615], ["Mg", 0.2975, 0.2097, 0.8848], ["O", 0.6418, 0.6998, 0.9057], ["N", 0.7871, 0.6568, 0.8024], ["N", 0.9776, 0.481, 0.795], ["O", 0.4922, 0.4987, 0.641], ["O", 0.1389, 0.6736, 0.9129], ["O", 0.1553, 0.1755, 0.6879], ["O", 0.6577, 0.3138, 0.797], ["Zr", 0.1264, 0.6715, 0.7769], ["Zr", 0.5764, 0.587, 0.8214], ["N", 0.8346, 0.6801, 0.6402], ["Mg", 0.348, 0.3524, 0.9399], ["O", 0.4344, 0.7892, 0.8977], ["O", 0.6786, 0.5115, 0.7422], ["O", 0.6868, 0.2518, 0.8993], ["Mg", 0.0058, 0.9877, 0.8813], ["Mg", 0.0239, 0.4581, 0.8363], ["O", 0.9624, 0.3025, 0.9123], ["N", 0.8628, 0.5273, 0.6908], ["N", 0.9755, 0.6665, 0.7515], ["O", 0.6628, 0.8381, 0.641], ["Mg", 0.1715, 0.3512, 0.7177], ["Zr", 0.4156, 0.7886, 0.8408], ["O", 0.852, 0.0248, 0.8949], ["Zr", 0.3259, 0.8142, 0.66], ["Mg", 0.4462, 0.6112, 0.8906], ["O", 0.4636, 0.3167, 0.9102], ["Mg", 0.2929, 0.9705, 0.7704], ["N", 0.1909, 0.6731, 0.6908], ["Mg", 0.4681, 0.0503, 0.875], ["Mg", 0.1762, 0.0121, 0.9438], ["O", 0.6711, 0.3124, 0.9607], ["Mg", 0.6783, 0.5129, 0.6632], ["Zr", 0.4946, 0.1822, 0.9379], ["O", 0.5037, 0.6745, 0.7414], ["O", 0.4906, 0.3479, 0.6898], ["Zr", 0.3292, 0.3363, 0.6639], ["N", 0.664, 0.9869, 0.7482], ["O", 0.0181, 0.3513, 0.6899], ["O", 0.3325, 0.1196, 0.798], ["O", 0.5431, 0.7109, 0.8539], ["N", 0.1518, 0.3209, 0.9574], ["N", 0.0024, 0.4987, 0.6398], ["N", 0.4972, 0.009, 0.6439], ["Mg", 0.4934, 0.2766, 0.8179], ["O", 0.9892, 0.4865, 0.9589], ["O", 0.1708, 0.3366, 0.6404], ["Zr", 0.2223, 0.2033, 0.7782], ["O", 0.1494, 0.1249, 0.8548], ["Zr", 0.1657, 0.4846, 0.9331], ["O", 0.1312, 0.1012, 0.9119], ["O", 0.4683, 0.9371, 0.8084], ["O", 0.4864, 0.9955, 0.9592], ["O", 0.8395, 0.158, 0.9607], ["Zr", 0.8553, 0.3612, 0.6653], ["Zr", 0.513, 0.4981, 0.7227], ["N", 0.3449, 0.1798, 0.9609], ["N", 0.1772, 0.8463, 0.6423], ["Zr", 0.5238, 0.1854, 0.6647], ["O", 0.0197, 0.8324, 0.8606], ["O", 0.9384, 0.2572, 0.8461], ["N", 0.6685, 0.3365, 0.642], ["O", 0.1442, 0.3267, 0.7967], ["O", 0.3614, 0.0107, 0.9116], ["O", 0.4979, 0.8184, 0.6906], ["Zr", 0.196, 0.9914, 0.831], ["Mg", 0.1468, 0.9992, 0.6592], ["Zr", 0.8528, 0.6696, 0.7183], ["Zr", 0.9885, 0.1441, 0.9372], ["Mg", 0.9936, 0.1743, 0.6637], ["Mg", 0.6474, 0.8673, 0.8876], ["O", 0.172, 0.8406, 0.9592], ["O", 0.9978, 0.8641, 0.6902], ["Zr", 0.129, 0.7119, 0.8706], ["Zr", 0.3504, 0.8301, 0.9337], ["Mg", 0.7186, 0.1678, 0.7295], ["N", 0.8629, 0.8579, 0.7419], ["Mg", 0.3379, 0.5038, 0.7802], ["N", 0.3072, 0.655, 0.957], ["N", 0.6714, 0.6707, 0.6932], ["O", 0.9438, 0.5495, 0.8598], ["O", 0.1888, 0.0425, 0.7466], ["O", 0.8281, 0.9988, 0.6913]]}, "definitions": "The barrier for holes is the channel's valence edge less the insulator's, and that for electrons is the insulator's conduction edge less the channel's. By our own rule, the glass's valence edge passes over one filled level for every 20 anions, which in oxides usually puts it 0.2 to 0.7 eV under the highest, and with nitrogen can put it further. Its conduction edge passes over up to as many empty levels that are spread over fewer than ten atoms.", "run_times": ["r²SCAN and HSE06 on the channel's crystal (4 atoms): 11 s on 16 vCPUs (Intel Xeon).", "melt, quench and vibrations of the glass with PET-MAD, 6 runs (115 atoms): 2,137 to 2,238 s each on 4 vCPUs (AMD EPYC).", "r²SCAN relaxation of the glass in the DFT code, 6 runs (115 atoms): 210 to 1,038 s each on 16 vCPUs (AMD EPYC, Intel Xeon).", "levels of the glass in the DFT code, once with HSE06 and twice with dielectric-dependent PBE0, 6 runs (115 atoms): 276 to 487 s each on 16 vCPUs (AMD EPYC, Intel Xeon).", "melt and quench of the insulator on the channel with PET-MAD, 10 runs (296 atoms): 733 to 1,721 s each on 16 vCPUs (AMD EPYC, Intel Xeon).", "r²SCAN relaxation of the stack in the DFT code, 10 runs (386 atoms): 341 to 924 s each on 16 vCPUs (AMD EPYC, Intel Xeon)."]}